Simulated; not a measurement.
{"formula": "EuCuGa2", "space_group": "Cmcm", "property": "relaxed structure and formation energy", "method": {"name": "r²SCAN", "program": "dft", "known_error": "On alloys and other crystals with few anions or none in our tests, it missed measured formation enthalpies by 0.05 eV per atom and volumes by 1.5% on average. Its competing phases and elements may have used any of our builds. Put on one zero, their energies agreed within 0.13 meV per atom in nine of ten, but about one magnetic run in fifty ended in another state."}, "notes": ["A learned potential took the relaxation's first steps, and DFT finished it. No distortion of lower symmetry was looked for, except any that an order of spins or orbitals brings, so the crystal may be unstable against one.", "The hull is built from a list of measured and predicted phases of these elements, in the same method. Most of those were relaxed by a learned potential and then loosely by DFT, which in a few left the potential's cell as it was.", "In our tests the cohesive energies of 22 transition metals missed by 0.4 eV per atom on average, and a compound carries its elements' errors in proportion.", "The states at the Fermi level are averaged over about 0.1 eV.", "Our list of phases has no other structure of this formula, so none was compared.", "r²SCAN puts Eu's filled 4f levels too high, which narrows the gap of a compound of divalent Eu or closes it, and its volume can be 5% too small.", "r²SCAN can choose the wrong magnetic order in a metal."], "structure": {"cell": {"a": 4.063, "b": 11.243, "c": 6.879}, "sites": [["Eu", "4c", 0, 0.0541, 0.25], ["Cu", "4c", 0, 0.7776, 0.25], ["Ga", "8f", 0, 0.3358, 0.0589]], "relaxed_in": "r²SCAN", "before_relaxation": {"source": "a calculated one from the Alexandria database", "space_group": "Cmcm", "cell": {"a": 4.127, "b": 11.173, "c": 6.988}, "sites": [["Eu", "4c", 0, 0.0557, 0.25], ["Cu", "4c", 0, 0.7791, 0.25], ["Ga", "8f", 0, 0.3397, 0.0573]]}}, "values": {"formation_energy_eV_per_atom": -0.455, "energy_above_hull_meV_per_atom": 24, "cohesive_energy_eV_per_atom": 3.39, "band_gap_eV": 0.0, "states_at_fermi_level_per_eV_per_atom": 0.47, "unenhanced_sommerfeld_coefficient_mJ_per_K2_per_mol_of_atoms": 1.12, "density_g_per_cm3": 7.5, "volume_Å3_per_atom": 19.64, "magnetic_order": "antiferromagnetic", "kind_of_order_is_decided_in_this_method": true, "net_moment_μB_per_formula_unit": 0.0, "dimensions_of_bonding": 3, "is_polar": false, "nearest_neighbours_Å": {"Cu–Ga": 2.48, "Eu–Cu": 3.11}, "neighbours": {"Eu": "3 Cu (1 at 3.11 and 2 at 3.23 Å), 10 Ga (4 at 3.19, 2 at 3.43 and 4 at 3.45 Å) and 2 Eu at 3.65 Å", "Cu": "6 Ga (2 at 2.48 and 4 at 2.51 Å) and 3 Eu (1 at 3.11 and 2 at 3.23 Å)", "Ga": "3 Cu (1 at 2.48 and 2 at 2.51 Å), 3 Ga (1 at 2.63 and 2 at 2.92 Å) and 5 Eu (2 at 3.19, 1 at 3.43 and 2 at 3.45 Å)"}, "lowest_mixture_of_other_formulas": [{"formula": "EuGa2", "space_group": "P6/mmm", "share_of_atoms": 0.45, "formation_energy_eV_per_atom": -0.638, "structure_is_from": "the Materials Project"}, {"formula": "Eu2Cu7Ga3", "space_group": "P2/m", "share_of_atoms": 0.3, "formation_energy_eV_per_atom": -0.268, "structure_is_by_analogy": true}, {"formula": "Eu2Cu3Ga5", "space_group": "Ibam", "share_of_atoms": 0.25, "formation_energy_eV_per_atom": -0.445, "structure_is_by_analogy": true}], "energy_above_that_mixture_meV_per_atom": 24}, "notes_on_the_results": {"notes": ["The formation energy is relative to distorted bcc Eu (antiferromagnetic in r²SCAN), fcc Cu and α-Ga.", "The relaxed crystal is itself among the listed phases, one from Alexandria."]}, "run_times": {"relaxation_and_ground_state": ["The learned potential PET-OMat, first guess at the structure, which DFT may not use (8 atoms): 9 s on 4 vCPUs (AMD EPYC).", "r²SCAN single point, 6 runs (8 atoms, spin-polarised): from 12 s (72 k-points) to 23 s (320 k-points, light settings) on 4 vCPUs, summing to 1.9 min.", "r²SCAN single point, 11 runs (spin-polarised): from 9 s (8 atoms, 672 k-points) to 50 s (8 atoms, 540 k-points) on 16 vCPUs, summing to 5.1 min.", "r²SCAN relaxation, 3 runs (spin-polarised): from 18 s (8 atoms, 240 k-points, 6 steps) to 73 s (8 atoms, 540 k-points, 4 steps) on 16 vCPUs, summing to 2.1 min.", "r²SCAN single point with band energies (16 atoms, 336 k-points, bands at 217 k-points, spin-polarised): 2.6 min on 16 vCPUs (Intel Xeon).", "Together these used 2.7 vCPU-hours."]}}